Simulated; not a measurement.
{"formula": "MnPtGa", "space_group": "P6_3/mmc", "property": "relaxed structure and ground state", "method": {"name": "PBE", "program": "dft", "in_general": "The crystal is relaxed with density functional theory in a plane-wave PAW code, using PBE, a GGA functional, with spin. DFT starts from a learned potential's guess (PET-MAD or PET-OMat) where that lies near the starting structure, and from the starting structure too where the guess goes far. A few collinear magnetic orders are tried wherever a moment survives, and the relaxation keeps the starting symmetry unless such an order lowers it. All this is at 0 K, for perfectly ordered crystals, without zero-point energy, spin–orbit coupling, a Hubbard U or long-range dispersion forces."}, "structure": {"cell": {"a": 4.344, "c": 5.531}, "sites": [["Mn", "2a", 0, 0, 0], ["Pt", "2c", "1/3", "2/3", 0.25], ["Ga", "2d", "1/3", "2/3", 0.75]], "relaxed_in": "PBE", "starting_structure": "a measured one from the Crystallography Open Database", "before_relaxation": {"space_group": "P6_3/mmc", "cell": {"a": 4.328, "c": 5.576}, "sites": [["Mn", "2a", 0, 0, 0], ["Pt", "2c", "1/3", "2/3", 0.25], ["Ga", "2d", "1/3", "2/3", 0.75]]}}, "values": {"volume_Å3_per_atom": 15.07, "density_g_per_cm3": 11.75, "formation_energy_eV_per_atom": -0.434, "band_gap_eV": 0.0, "magnetic_order": "antiferromagnetic", "net_spin_moment_μB_per_formula_unit": 0.0, "largest_atomic_spin_moment_μB": 3.61}, "measured": ["Measured at an unlisted temperature: a = 4.328 Å and c = 5.576 Å (Journal of the Less-Common Metals 99, 125, 1984; COD 1523336). The relaxed volume is 0.1% smaller."], "notes_on_the_results": {"notes": ["Relaxed MnPtGa: space group P6_3/mmc, 6 atoms in the primitive cell, 15.07 Å³ per atom, 11.75 g/cm³", "Neighbours: Mn has 2 Mn at 2.77 Å, 6 Pt at 2.86 Å and 6 Ga at 2.86 Å. Pt has 5 Ga (3 at 2.51 and 2 at 2.77 Å) and 6 Mn at 2.86 Å. Ga has 5 Pt (3 at 2.51 and 2 at 2.77 Å) and 6 Mn at 2.86 Å. The shortest Pt–Pt distance is 3.73 Å and Ga–Ga 3.73 Å.", "Formation energy: −0.434 eV per atom, from α-Mn (space group I-43m, taken as ferrimagnetic, unlike the real metal), fcc Pt (space group Fm-3m) and α-Ga (space group Cmce).", "Magnetism: antiferromagnetic, with no net moment. Spins are opposed in half of the Mn–Mn pairs at 2.77 Å. The spins form (001) layers 2.8 Å apart, two up and two down. The moments within atomic spheres, whose radii are about 0.4 of each atom's shortest bond and so grow with it, are Mn ±3.61; Pt ±0.11 and 0.00; Ga ±0.05 and 0.00 μB.", "This is the lowest state found from six collinear starts. On the structure relaxed from parallel spins, rougher runs with fewer k-points give the states these energies in meV per Mn, by the share of Mn–Mn pairs that are opposed: this order (half at 2.77 Å and none at 4.35 Å), −14.7; all at 2.77 Å and none at 4.35 Å, −9.0; parallel, 0; none at 2.77 Å and 2/3 at 4.35 Å, +51. With each relaxed and with the full k-points, this state lies 21 meV per Mn below parallel spins. The list leaves out further states, from +53 up.", "Band gap (PBE): none, so it is a metal. The density of states at the Fermi level, averaged over about 0.1 eV, is 0.54 per eV per atom."]}, "run_times": {"this_calculation": ["PBE single point, 13 runs (spin-polarised): from 4 s (6 atoms, 108 k-points) to 63 s (6 atoms, 1,440 k-points) on 4 vCPUs, summing to 5.4 min.", "PBE single point (12 atoms, 480 k-points, spin-polarised): 8 s on 16 vCPUs (AMD EPYC).", "PBE relaxation (6 atoms, 567 k-points, spin-polarised, 6 steps): 10 s on 4 vCPUs (AMD EPYC).", "PBE relaxation, 2 runs (12 atoms, spin-polarised): 12 s (324 k-points, 5 steps) and 13 s (224 k-points, 6 steps) on 16 vCPUs.", "PBE single point with band energies (12 atoms, 720 k-points, bands at 120 k-points, spin-polarised): 28 s on 16 vCPUs (AMD EPYC).", "Together these used 39 vCPU-minutes."]}}